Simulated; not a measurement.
{"property": "formation energy and charge levels of a defect in a 2D semiconductor or insulator", "host": "monolayer GaSe (GaSe type)", "formula": "GaSe", "defect": "an adatom of Cu", "symbol": "Cu_ad", "series": ["Adatoms on monolayer GaSe, with what is put in changing", "Monolayers with Cu as an adatom, with the host changing"], "method": "Plane-wave PAW DFT in our DFT code, on a free-standing monolayer that repeats only in its plane, with no symmetry and no vibrations. r²SCAN+rVV10 made 94 rough relaxations in a cell of 48 sites at one k-point, from different sites, remade bonds, random moves and net spins, and from the lowest neutral shapes among 120 relaxations in a learned potential. The search had no starts from the learned potential PET-MAD. In 3,051 other cases its starts gave a neutral form over 0.1 eV (4% of a typical gap) below the other first starts' in 1.0%, and such a form of another defect in 2.4%. That test covered only neutral states. r²SCAN+rVV10 relaxed the lowest few at each charge in the main cell of 144 sites at Γ, and HSE06, which has no dispersion here, relaxed the lowest few of those, and each charge's shape at the next. r²SCAN+rVV10 also tried HSE06's lowest. rev-vdW-DF2 relaxed only r²SCAN+rVV10's lowest, or failing that HSE06's. Each of these three functionals has its own lattice, which is held. Forces were brought under 0.025 eV/Å. The charges from −2 to +2 were tried. The screened hybrid is a single point on HSE06's structure. It is r²SCAN with a share of exact exchange that follows the sheet's calculated screening, from 13% at short range to 100% at long range. Spin–orbit coupling is only in the values that name it, which are single points with any moment along the normal. Each listed charge's lowest state in the main cell was tested by our DFT code's search for lower electronic states. A charged cell is corrected to a lone defect by our own form of the dielectric-slab correction (after Komsa and others, Phys. Rev. X 4, 031044), with r²SCAN+rVV10's static polarisabilities and the far atoms' potentials.", "lab_check_and_known_error": "This kind missed its lab check for levels, sites and ionisation energies, and passed it for the type of doping. The levels were measured by tunnelling in Mo and W dichalcogenides on substrates, while these sheets are free, and are themselves uncertain by 0.1 to 0.35 eV. With spin–orbit shifts added, HSE06's one-electron levels missed 21 measured depths by 0.30 eV on average (14% of the gap, against a mark of 10%), mostly by being shallower, and ordered 87% of clearly different pairs rightly. Its charge transition levels missed 12 by 0.29 eV (15%), the screened hybrid's by 0.27 (14%), and both ordered only 55% rightly. HSE06 had the measured type of doping in 24 of 26 cases, and the site, shape or spin in 10 of 14, some of them measured on thicker crystals, and two hosts' ionisation energies missed by 3% on average. Before doubtful measurements were set aside those were 25 of 29, 10 of 15 and, for three hosts, 6%. No formation energy was checked against a measurement. In r²SCAN+rVV10, and mostly in Mo and W dichalcogenides, a cell about twice as large moved formation energies and levels by 0.02 eV on average (under 1% of the mean energy or gap), though a shallow carrier's can move by 0.2. In that functional VASP repeated 49 formation energies to 0.02 eV on average (0.7% of their mean size), and 99 levels to under 0.01 eV (0.3% of the gap). In 59 cases from across this kind, a search with three times the starts found an HSE06 state that was over 0.1 eV lower (4% of a typical gap) at 10 of 195 charges, by up to 0.85 eV, though at none in a Mo or W dichalcogenide.", "definitions": "A defect counts as named while its guests stay near their sites and no other atom leaves its own by most of a bond. Other defects of the same atoms, such as swaps, weren't searched in full. Charge transition levels are thermodynamic, between the lowest shapes and spins found at each charge, and include the weakly screened energy of charging a sheet in vacuum. Of the band gaps, only the screened hybrid's and G₀W₀'s have that energy too, so a level just beyond another method's edge (a negative depth) can be inside a free sheet's gap. The screened hybrid's depths can be a few tenths of an eV too large, as its gap is mostly wider than G₀W₀'s and lacks spin–orbit coupling. A substrate or a dielectric would narrow the gap, and make donors and acceptors shallower. A carrier spreads over the cell if its mean weight on the outer half of the atoms is over 60% of that on all. A charge that is only such a carrier isn't counted, and a method that doesn't hold a charge has no value for its levels. A defect that is positive at mid-gap acts as a donor, and one that is negative as an acceptor, while a neutral one may still be a deep trap. There two charges are given where a level lies within 0.1 eV, and a neutral defect's spread carrier counts as given up. The screening length is 2π times the in-plane polarisability. One-electron levels are Kohn–Sham eigenvalues above that method's valence band, aligned by the far atoms with no charge correction. They're among the ten bands on either side of the last filled one, less those that spread over the cell. Without spin or spin–orbit coupling each holds two electrons. HSE06's solid reservoirs have r²SCAN+rVV10's cells, which are scaled to its own minimum unless they hold layers, chains or molecules. In a limit that is rich in one of the host's elements, the monolayer sets the other's, and no further compound is considered. A method in which the monolayer is unstable against its elements has no such limits. Heights count from the bent sheet, and nearest atoms are in Å from the defect's middle, with z along the normal. Moments are Hirshfeld's. A small v is a vacancy.", "notes": ["In r²SCAN+rVV10 neutral Cu_ad is metastable, since the same atoms are lower as another defect, which is described at the end. No barrier between them was calculated, and no other neutral value is of that form.", "Cu_ad(+1) is counted, in r²SCAN+rVV10 and the runs that start from it, with another shape. There: One Cu lies 1.05 Å beyond the sheet's outer plane of atoms, in line with a site of Ga along the normal, with 3 Se at 2.41 Å and 1 Ga at 2.42 Å.", "At the charge +2, r²SCAN+rVV10 didn't hold a further hole at the defect.", "At the charge -1 the atoms ended as another defect than HSE06's, or didn't settle, in rev-vdW-DF2, so those values are left out.", "In r²SCAN+rVV10 the level to the charge -2 lies well inside the conduction band, and isn't listed."], "host_values": {"lattice_constants_Å": {"HSE06": [3.776], "r²SCAN+rVV10": [3.751], "rev-vdW-DF2": [3.793]}, "bonds_in_HSE06_Å": {"Ga–Ga": [2.46], "Ga–Se": [2.47]}, "band_gap_eV": {"HSE06": 2.85, "screened hybrid": 3.74, "r²SCAN+rVV10": 2.59, "rev-vdW-DF2": 1.86, "r²SCAN+rVV10 with spin–orbit coupling": 2.57, "G₀W₀ from r²SCAN, on HSE06's structure": 3.68}, "valence_band_from_the_vacuum_eV": {"HSE06": -6.31, "screened hybrid": -6.79, "r²SCAN+rVV10": -6.08, "rev-vdW-DF2": -6.02, "r²SCAN+rVV10 with spin–orbit coupling": -6.06}, "static_screening_length_in_r²SCAN+rVV10_Å": 37.5, "carriers_trapped_by_the_perfect_sheet": {"about": "In the same cells and methods, the sheet with no defect was searched for a pair of holes or of electrons that traps itself, from joined atoms and broken bonds, and in HSE06 for a single carrier, from a few distortions. A positive depth means that they are lower trapped than in the band, and a negative one that the state is metastable. No barrier to trapping was calculated, and none of this was checked against a measurement.", "states": [{"carriers": "two electrons", "structure_in_HSE06": "One Ga lies 0.44 Å inwards and 0.91 Å sideways from a site of Ga, with 2 Ga at 2.42 and 2.65 Å and 2 Se at 2.49 Å. From it, that site's other neighbours are 1 Se at 3.48 Å. One Ga lies 0.45 Å inwards and 0.92 Å sideways from a site of Ga, with 2 Ga at 2.42 and 2.65 Å and 2 Se at 2.48 and 2.50 Å. From it, that site's other neighbours are 1 Se at 3.50 Å. Those two sites are 4.51 Å apart.", "transition": "(0/-2)", "below_the_conduction_band_eV": {"HSE06": -0.55, "screened hybrid": -0.11, "r²SCAN+rVV10": -0.57}}, {"carriers": "a hole", "structure_in_HSE06": "No bond is made or broken. The largest moment is 0.08 μB, on Se.", "transition": "(+1/0)", "above_the_valence_band_eV": {"HSE06": -0.27, "screened hybrid": 0.17}}, {"carriers": "two holes", "structure_in_HSE06": "Of the host's atoms, these have drawn apart: Ga–Ga from 2.46 to 4.26 Å.", "transition": "(+2/0)", "above_the_valence_band_eV": {"HSE06": -0.57, "screened hybrid": -0.21, "r²SCAN+rVV10": -0.91}}]}, "formation_energy_eV_per_formula_unit": {"HSE06": -1.42, "r²SCAN+rVV10": -1.26, "rev-vdW-DF2": -1.06}}, "formation_energy_when_neutral_eV": {"caution": "Some of these results are doubtful; see the notes after them.", "from fcc Cu": {"HSE06": 2.21, "r²SCAN+rVV10": 2.54, "rev-vdW-DF2": 2.26}, "notes_on_the_results": {"caution": ["In HSE06 the neutral adatom has moved one of the sheet's atoms 1.3 Å off its site, so this isn't a plain adatom's value. At the charge 0 the same atoms were 0.2 eV lower as another defect, in r²SCAN+rVV10, which isn't counted."]}}, "energy_released_as_the_free_neutral_atom_joins_the_sheet_eV": {"HSE06": 0.87, "r²SCAN+rVV10": 1.6, "rev-vdW-DF2": 1.33}, "charge_with_the_Fermi_level_at_mid_gap": {"HSE06": "+1", "screened hybrid": "+1 or 0", "r²SCAN+rVV10": "+1 or 0"}, "charges_stable_within_the_gap": {"HSE06": [1, 0, -1], "screened hybrid": [1, 0, -1]}, "charge_transition_levels": [{"transition": "(+1/0)", "caution": "Some of these results are doubtful; see the notes after them.", "from_the_vacuum_eV": {"HSE06": -4.64, "screened hybrid": -4.83, "r²SCAN+rVV10": -4.88, "rev-vdW-DF2": -5.02, "r²SCAN+rVV10 with spin–orbit coupling": -4.88}, "above_the_valence_band_eV": {"HSE06": 1.67, "screened hybrid": 1.97, "r²SCAN+rVV10": 1.21, "rev-vdW-DF2": 1.0, "r²SCAN+rVV10 with spin–orbit coupling": 1.18}, "below_the_conduction_band_eV": {"HSE06": 1.18, "screened hybrid": 1.77, "r²SCAN+rVV10": 1.39, "rev-vdW-DF2": 0.86, "r²SCAN+rVV10 with spin–orbit coupling": 1.39}, "notes_on_the_results": {"caution": ["In HSE06 the neutral adatom has moved one of the sheet's atoms 1.3 Å off its site, so this level may join two forms. At the charge +1, r²SCAN+rVV10 has another shape or spin than HSE06, and rev-vdW-DF2 starts from that. At the charge 0 the same atoms were 0.2 eV lower as another defect, in r²SCAN+rVV10, which isn't counted."]}}, {"transition": "(0/-1)", "caution": "Some of these results are doubtful; see the notes after them.", "from_the_vacuum_eV": {"HSE06": -4.13, "screened hybrid": -4.18, "r²SCAN+rVV10": -4.14, "r²SCAN+rVV10 with spin–orbit coupling": -4.14}, "above_the_valence_band_eV": {"HSE06": 2.18, "screened hybrid": 2.61, "r²SCAN+rVV10": 1.94, "r²SCAN+rVV10 with spin–orbit coupling": 1.92}, "below_the_conduction_band_eV": {"HSE06": 0.67, "screened hybrid": 1.12, "r²SCAN+rVV10": 0.65, "r²SCAN+rVV10 with spin–orbit coupling": 0.65}, "notes_on_the_results": {"caution": ["In HSE06 the neutral adatom has moved one of the sheet's atoms 1.3 Å off its site, so this isn't a plain adatom's value. At the charge 0 the same atoms were 0.2 eV lower as another defect, in r²SCAN+rVV10, which isn't counted. At the charge -1 the same atoms were 0.4 eV lower as another defect, in HSE06, which isn't counted."]}}], "agreement_of_the_methods": "HSE06, r²SCAN+rVV10 and rev-vdW-DF2 agree on the sign of the formation energy from the elements, and span 0.33 eV, or 13% of the largest. HSE06, screened hybrid and r²SCAN+rVV10 agree on its charge at mid-gap, though a level lies close to there. From the vacuum, the 4 functionals' (+1/0) levels span 0.38 eV, or 13% of HSE06's gap. From the vacuum, the 3 functionals' (0/-1) levels span 0.05 eV, or 2% of HSE06's gap.", "states": [{"charge": 1, "method": "HSE06", "net_spin_μB": 0, "structure": "One Cu lies 1.15 Å beyond the sheet's outer plane of atoms, in a hollow, with 3 Se at 2.46 Å.", "Bader_charges_e": ["Cu +0.49"], "one_electron_levels_in_the_gap_eV": {"HSE06": ["2.46: empty, 44% on Ga, 34% on Se, 22% on Cu"], "r²SCAN+rVV10 with spin–orbit coupling": ["2.20 (×2): empty", "2.49 (×4): empty"]}, "charge_correction_eV": 0.77, "nearest_atoms": ["Cu 0.00 0.00 3.47", "Se 1.87 1.08 2.29", "Se 0.00 -2.16 2.29", "Se -1.87 1.08 2.29", "Ga 1.94 -1.12 1.12", "Ga 0.00 2.24 1.12", "Ga -1.94 -1.12 1.12"], "next_states_found": [{"higher_by_eV": {"HSE06": 0.01}, "net_spin_μB": 0, "structure": "One Cu lies 1.19 Å beyond the sheet's outer plane of atoms, in line with a site of Ga along the normal, with 3 Se at 2.47 Å and 1 Ga at 2.55 Å."}]}, {"charge": 0, "method": "HSE06", "net_spin_μB": 1, "structure": "One Ga lies 0.57 Å inwards and 1.19 Å sideways from a site of Ga, with 3 Ga at 2.43 and 2.92 (×2) Å, 1 Cu at 2.45 Å and 2 Se at 2.65 Å. From it, that site's other neighbours are 1 Se at 4.28 Å. One Cu lies 1.40 Å outwards and 0.25 Å sideways from a site of Ga, with 3 Se at 2.29 and 2.42 (×2) Å and 1 Ga at 2.45 Å.", "largest_moments_μB": ["Ga 0.29", "Ga 0.12", "Se 0.07", "Ga 0.06", "Ga 0.06"], "Bader_charges_e": ["Ga +0.38", "Cu +0.33"], "one_electron_levels_in_the_gap_eV": {"HSE06": ["1.06: up, filled, 60% on Ga, 38% on Se", "2.01: down, empty, 62% on Ga, 36% on Se"], "r²SCAN+rVV10 with spin–orbit coupling": ["0.89: filled", "1.55: empty"]}, "nearest_atoms": ["Ga 0.76 0.44 0.65", "Cu -0.49 -0.28 2.64", "Se -2.47 -1.43 2.75", "Se 1.70 -1.27 2.43", "Se -0.25 2.11 2.43", "Ga -0.25 -0.14 -1.49", "Ga 3.57 -0.11 1.21", "Ga 1.68 3.15 1.21", "Ga 3.50 -0.16 -1.26", "Ga 1.61 3.11 -1.26", "Se 3.56 2.06 2.38", "Se -0.27 2.11 -2.51", "Se 1.69 -1.29 -2.51", "Ga -2.17 3.10 1.22", "Ga 1.61 -3.43 1.22", "Ga -2.20 -3.40 1.35", "Ga -4.04 -0.20 1.35"], "next_states_found": [{"higher_by_eV": {"HSE06": 0.31}, "net_spin_μB": 1, "structure": "One Cu lies 1.41 Å beyond the sheet's outer plane of atoms, in a hollow, with 3 Se at 2.57 Å."}]}, {"charge": -1, "method": "HSE06", "net_spin_μB": 0, "structure": "One Ga lies 0.99 Å from the sheet's middle plane, in a hollow, with 1 Cu at 2.43 Å, 2 Ga at 2.46 Å and 2 Se at 2.51 and 2.80 Å. One Cu lies 1.36 Å outwards and 0.39 Å sideways from a site of Ga, with 3 Se at 2.29, 2.38 and 2.45 Å and 1 Ga at 2.43 Å. From it, that site's other neighbours are 1 Ga at 3.83 Å. Of the host's atoms, these have drawn apart: Ga–Se from 2.47 to 3.50 Å. The sheet bends by 0.3 Å across the cell.", "Bader_charges_e": ["Ga +0.38", "Cu +0.31"], "one_electron_levels_in_the_gap_eV": {"HSE06": ["0.05 (×2): filled, 64% on Se, 30% on Ga, 6% on Cu", "0.09: filled, 62% on Se, 29% on Ga, 9% on Cu", "1.06: filled, 52% on Ga, 44% on Se"], "r²SCAN+rVV10 with spin–orbit coupling": ["0.02 (×2): filled", "0.06 (×2): filled", "0.11 (×2): filled", "0.33 (×2): filled", "1.01 (×2): filled"]}, "charge_correction_eV": 0.73, "nearest_atoms": ["Ga -1.05 0.14 1.08", "Cu 0.69 -0.18 2.75", "Ga 0.20 -0.03 -1.04", "Se 2.70 -1.28 2.88", "Se -1.34 -1.37 3.06", "Se 0.23 2.21 2.46", "Ga -3.49 0.38 0.94", "Ga -1.63 3.33 1.26", "Ga -1.43 -3.18 1.48", "Se -3.59 2.37 2.38", "Ga -3.66 0.13 -1.47", "Ga 2.17 3.23 1.33", "Ga 2.33 -3.23 1.48", "Se -1.65 -1.06 -2.39", "Ga 4.17 -0.03 1.45"]}], "lowest_neutral_shapes_of_the_search": [{"method": "r²SCAN+rVV10, roughly, in the small cell", "above_the_lowest_eV": 0.0, "net_spin_μB": 1, "structure": "One Ga lies 0.59 Å inwards and 1.21 Å sideways from a site of Ga, with 1 Cu at 2.37 Å, 3 Ga at 2.41 and 2.86 (×2) Å and 2 Se at 2.68 Å. From it, that site's other neighbours are 1 Se at 4.24 Å. One Cu lies 1.28 Å outwards and 0.22 Å sideways from a site of Ga, with 3 Se at 2.27 and 2.38 (×2) Å and 1 Ga at 2.37 Å."}, {"method": "r²SCAN+rVV10, roughly, in the small cell", "above_the_lowest_eV": 0.42, "net_spin_μB": 1, "structure": "One Cu lies 0.42 Å beyond the sheet's outer plane of atoms, in a hollow, with 2 Se at 2.24 and 2.26 Å and 1 Ga at 2.31 Å. Of the host's atoms, these have drawn apart: Ga–Se from 2.46 to 3.10 Å and Ga–Se from 2.46 to 3.50 Å."}, {"method": "r²SCAN+rVV10, roughly, in the small cell", "above_the_lowest_eV": 0.53, "net_spin_μB": 1, "structure": "One Cu lies 1.32 Å beyond the sheet's outer plane of atoms, in a hollow, with 3 Se at 2.52 Å."}, {"method": "r²SCAN+rVV10, roughly, in the small cell", "above_the_lowest_eV": 0.62, "net_spin_μB": 1, "structure": "One Cu lies 1.36 Å beyond the sheet's outer plane of atoms, in line with a site of Ga along the normal, with 3 Se at 2.54 (×2) and 2.55 Å and 1 Ga at 2.58 Å."}], "the_same_neutral_atoms_as_another_defect": {"lower_by_eV": {"HSE06": -0.01, "r²SCAN+rVV10": 0.18}, "method": "HSE06", "net_spin_μB": 1, "structure": "One Cu lies in the sheet's middle plane, in a hollow, with 4 Ga at 2.44 (×3) and 2.45 Å and 2 Se at 2.46 Å."}, "run_times": ["r²SCAN+rVV10 single point in our DFT code (48 atoms): 17 s on 4 vCPUs (AMD EPYC).", "r²SCAN+rVV10 rough relaxations of the search, up to eight in turn, in our DFT code, 18 runs (49 atoms): 67 to 6,018 s each on 4 vCPUs (AMD EPYC 9755).", "relaxations with a learned potential, and not DFT (49 atoms): 2 s on one shared H100.", "r²SCAN+rVV10 single point in our DFT code, 5 runs (144 to 145 atoms): 64 to 189 s each on 16 vCPUs (AMD EPYC, AMD EPYC 9755, Intel Xeon 6975P-C).", "r²SCAN+rVV10 relaxation in our DFT code, 10 runs (145 atoms): 171 to 1,011 s each on 16 vCPUs (AMD EPYC 9755).", "HSE06 single point in our DFT code (144 atoms): 14 s on one H200.", "HSE06 relaxation in our DFT code, 11 runs (145 atoms): 15 to 41 s each on one H100.", "r²SCAN+rVV10 search for a lower electronic state in our DFT code, 5 runs (145 atoms): 494 to 684 s each on 16 vCPUs (AMD EPYC 9755, Intel Xeon 6975P-C).", "HSE06 search for a lower electronic state in our DFT code, 5 runs (145 atoms): 50 to 62 s each on one H100.", "screened hybrid single point in our DFT code (144 atoms): 48 s on one H200.", "screened hybrid single point with a search for a lower electronic state in our DFT code, 3 runs (145 atoms): 66 to 157 s each on one H100.", "rev-vdW-DF2 single point in our DFT code (144 atoms): 47 s on 16 vCPUs (AMD EPYC).", "rev-vdW-DF2 relaxation with a search for a lower electronic state in our DFT code, 3 runs (145 atoms): 239 to 459 s each on 16 vCPUs (AMD EPYC 9755, Intel Xeon 6975P-C).", "r²SCAN+rVV10 spin–orbit single point in our DFT code (144 atoms): 16 s on one H200.", "r²SCAN+rVV10 spin–orbit single point with a search for a lower electronic state in our DFT code, 3 runs (145 atoms): 28 to 47 s each on one H100."]}